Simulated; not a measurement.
{"formula": "NdAgPb", "space_group": "P6_3mc", "property": "Seebeck coefficient against doping and temperature", "of": {"carriers": "holes"}, "method": {"name": "Boltzmann equation at a constant relaxation time, on r²SCAN's bands with spin–orbit coupling", "program": "VASP 6.6.1 and BoltzTraP2 26.3.1", "known_error": "In our tests on six undoped semimetals at 300 K, it had the wrong sign in four, and missed the measured coefficients by 9 to 177 μV/K. In later tests with our DFT code on ScAs and WSi₂, whose bands overlap by over 1 eV, it had the right signs, and missed their small coefficients by up to 7 μV/K. Our only test on a doped crystal whose bands overlap by over 0.1 eV in r²SCAN was Cu₃SbSe₄, which is really a semiconductor, and there it missed measured coefficients by up to 340 μV/K."}, "notes": ["The bands are VASP's, with its own PAW files, since our DFT code can't give spin–orbit coupling with the PAW files that we made to hold 4f in the core. So their gap without the coupling can differ from the ground state's.", "Each mass is that of one parabolic band with as many holes and the same conductivity or Seebeck coefficient. Those are of the holes alone, and count the undoped crystal's own among them.", "The values without an axis are for grains of all orientations side by side.", "While one sign of carrier conducts, the coefficient depends on how the relaxation time changes with energy, and not on its length. The second set of values has scattering in proportion to the density of states, which in doped crystals missed measurements by more, nearly always falling short, and sometimes had the wrong sign. Among undoped semimetals it had the measured sign in CoSi, NbP, NbAs, TaAs and ScAs, but on r²SCAN's bands not in Fe₂VAl.", "Doping only moves the Fermi level in the static crystal's bands, which is crude at 10²¹ per cm³. Phonon drag and polarons are left out, and whether the crystal can be so doped or so heated isn't calculated.", "The remaining notes are on the crystal's structure and ground state.", "Nd is calculated as trivalent, with its 4f electrons held in the core, so their moment and levels are left out. Its PAW file is pslibrary's, regenerated with an added f projector that was set by agreement with VASP.", "The ground state's values with spin–orbit coupling are our DFT code's without it, plus the changes that VASP finds in r²SCAN, since our DFT code can't add it with our PAW files that hold 4f electrons in the core."], "caution": "Some of these results are doubtful; see the notes after them.", "structure": {"cell": {"a": 4.853, "c": 7.733}, "sites": [["Nd", "2a", 0, 0, 0], ["Ag", "2b", "1/3", "2/3", 0.1899], ["Pb", "2b", "1/3", "2/3", 0.7815]], "relaxed_in": "r²SCAN", "starting_structure": "a calculated one from the Materials Project"}, "values": {"net_doping_per_cm3": [1e+18, 1e+19, 1e+20, 1e+21], "seebeck_coefficient_microvolt_per_K": {"300 K": [-21, -21, -19, 13], "600 K": [-31, -31, -26, 28], "900 K": [-33, -32, -27, 37]}, "seebeck_coefficient_with_scattering_by_density_of_states_microvolt_per_K": {"300 K": [35, 36, 44, -25], "600 K": [54, 53, 50, -40], "900 K": [41, 41, 36, -34]}, "seebeck_coefficient_by_axis_microvolt_per_K": {"a": {"300 K": [-17, -17, -15, 5], "600 K": [-23, -22, -19, 16], "900 K": [-23, -23, -19, 25]}, "c": {"300 K": [-46, -46, -41, 37], "600 K": [-73, -72, -60, 66], "900 K": [-74, -72, -59, 77]}}, "conductivity_over_relaxation_time_1e18_per_ohm_m_s": {"300 K": [44, 43, 41, 47], "600 K": [44, 44, 42, 48], "900 K": [47, 46, 45, 50]}, "conductivity_over_relaxation_time_by_axis_1e18_per_ohm_m_s": {"a": {"300 K": [55, 55, 52, 54], "600 K": [55, 55, 53, 55], "900 K": [56, 56, 55, 57]}, "c": {"300 K": [21, 21, 18, 35], "600 K": [23, 23, 21, 35], "900 K": [27, 27, 26, 35]}}, "undoped_seebeck_coefficient_microvolt_per_K": {"300 K": -21, "600 K": -31, "900 K": -33}, "undoped_seebeck_coefficient_with_scattering_by_density_of_states_microvolt_per_K": {"300 K": 35, "600 K": 54, "900 K": 41}, "undoped_seebeck_coefficient_by_axis_microvolt_per_K": {"a": {"300 K": -17, "600 K": -23, "900 K": -23}, "c": {"300 K": -46, "600 K": -73, "900 K": -74}}, "undoped_conductivity_over_relaxation_time_1e18_per_ohm_m_s": {"300 K": 44, "600 K": 44, "900 K": 47}, "undoped_conductivity_over_relaxation_time_by_axis_1e18_per_ohm_m_s": {"a": {"300 K": 55, "600 K": 55, "900 K": 56}, "c": {"300 K": 21, "600 K": 23, "900 K": 27}}, "undoped_carriers_of_each_sign_per_cm3": {"300 K": 2.5e+20, "600 K": 2.9e+20, "900 K": 3.5e+20}, "fermi_level_below_the_valence_band_top_eV": {"300 K": [0.63, 0.64, 0.66, 0.96], "600 K": [0.65, 0.66, 0.68, 0.94], "900 K": [0.68, 0.68, 0.7, 0.92]}, "conductivity_mass_in_electron_masses": {"300 K": [0.25, 0.25, 0.26, 0.6], "600 K": [0.27, 0.27, 0.28, 0.59], "900 K": [0.32, 0.32, 0.33, 0.59]}, "seebeck_mass_in_electron_masses": {"300 K": [0.23, 0.23, 0.23, 0.42], "600 K": [0.22, 0.22, 0.23, 0.49], "900 K": [0.25, 0.25, 0.26, 0.53]}, "highest_power_factor_over_relaxation_time_1e10_W_per_m_K2_s": {"300 K": 0.75, "600 K": 3.8, "900 K": 6.9}, "doping_at_that_power_factor_per_cm3": {"300 K": 1e+21, "600 K": 1e+21, "900 K": 1e+21}, "seebeck_coefficient_at_that_power_factor_microvolt_per_K": {"300 K": 13, "600 K": 28, "900 K": 37}, "overlap_of_these_bands_eV": 0.72}, "ground_state": {"method": "r²SCAN", "program": "our DFT code", "energy_above_hull_meV_per_atom": 0, "magnetic_order_without_4f_moments": "none"}, "notes_on_the_results": {"notes": ["The undoped crystal's own electrons and holes change the coefficient by 10 μV/K or more up to 10²⁰ per cm³ at 300 K, up to 10²⁰ at 600 K and up to 10²⁰ at 900 K, and the second set's often at heavier doping and lower temperature too. Those values, of which some even have their sign reversed, hang on the overlap, and on giving electrons and holes the same relaxation time. r²SCAN can close a real gap. In our DFT code and without spin–orbit coupling, HSE06 gives these bands no gap.", "The bands have an overlap of 0.72 eV, against an overlap of 0.70 eV without spin–orbit coupling. A narrow gap or an overlap can change much with the method, and these results with it. The 4f electrons of Nd are held in the core. That leaves out their moments, which would scatter the carriers, and their levels, which may lie in the gap and trap them.", "Within 0.3 eV of their top, the valence bands have maxima at a point near k = (0, 0, 0.17) (2 valleys). Here k is in the reciprocal axes of the conventional cell. Valleys with a barrier of under 15 meV between them count as one.", "BoltzTraP2 interpolated the bands from 664 k-points that symmetry leaves distinct, and misses further points in and around the overlap by about 3 meV.", "If the real crystal has a gap, even HSE06 may leave it too narrow or closed, since the structure was relaxed without one, which can move the bonds that set it.", "The undoped values hang on the overlap, and the coefficient above all on the assumption that electrons and holes have the same relaxation time. At 300, 600 and 900 K the two sets disagree even in its sign, so the bands alone don't settle it.", "The highest power factor is sought among the dopings of 10¹⁷ to 10²¹ per cm³ that give the coefficient the carriers' own sign, and leave the Fermi level within 0.5 eV of the overlap. At 300, 600 and 900 K it is still rising at one of those limits. At 300, 600 and 900 K its coefficient is under 100 μV/K in size, so the carriers' own conduction of heat would leave a poor thermoelectric."]}, "run_times": {"this_property": ["VASP, r²SCAN single point, 2 runs (6 atoms): 46 s (48 k-points, light settings) and 2.8 min (320 k-points) on 4 vCPUs.", "VASP, r²SCAN single point with band energies (6 atoms, 320 k-points, bands at 88 k-points): 2.6 min on 16 vCPUs (AMD EPYC).", "VASP, r²SCAN+SOC single point with band energies, 4 runs (6 atoms, 486 k-points): from 18 min (bands at 30 k-points) to 69 min (bands at 245 k-points) on 16 vCPUs, summing to 3.1 h.", "BoltzTraP2, band interpolation and Boltzmann transport (6 atoms, 22 bands, 664 irreducible k-points): 40 s on 4 vCPUs (AMD EPYC).", "BoltzTraP2, band interpolation and search for valleys (6 atoms, 22 bands, 664 irreducible k-points): 25 s on 4 vCPUs (AMD EPYC).", "Together these used 50 vCPU-hours."]}}